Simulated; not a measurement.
{"material": "amorphous As₂₃Ag₂₁Ge₉Se₄₇", "nominal_atomic_percent": {"Ag": 21.0, "As": 23.0, "Ge": 9.0, "Se": 47.0}, "how_its_cells_were_made": "The learned potential PET-MAD-S 1.6 cooled 6 melts of about 100 atoms (starting temperature 1100 K) at 8.3 to 8.6 K/ps, under 1 GPa and with its pressure corrected to DFT's, to 45% of their starting temperature, and then to 300 K in a few ps. VASP, in r²SCAN+rVV10 without spin, then relaxed each glass's atoms and volume at 0 K. The melts were cooled under a load, which was chosen to bring six trial glasses near their measured densities. So fast a quench leaves more disorder than a real glass has, and the composition may really crystallise or unmix.", "cell": "Number 2 of 6. One cell's values scatter about the glass's.", "atoms_in_the_cell": {"Ag": 21, "As": 23, "Ge": 9, "Se": 47}, "structure": {"method": "A learned potential's quench, last relaxed in r²SCAN+rVV10 by our DFT code.", "cubic_cell_side_angstrom": 13.578, "positions_angstrom": {"Ag": [[9.48, 9.53, 4.18], [2.96, 13.43, 11.11], [5.15, 13.3, 7.55], [6.98, 1.4, 3.5], [12.5, 9.67, 3.97], [7.71, 8.91, 1.69], [12.74, 6.82, 5.48], [12.31, 10.58, 11.79], [12.63, 9.3, 0.87], [7.65, 13.08, 1.32], [8.81, 4.7, 7.98], [1.77, 9.85, 4.52], [13.5, 2.93, 9.76], [11.84, 1.13, 7.84], [7.88, 5.58, 1.52], [11.71, 1.95, 0.52], [9.96, 12.21, 11.63], [11.37, 6.07, 12.42], [13.36, 13.5, 5.68], [2.68, 13.21, 5.79], [5.49, 3.46, 13.14]], "As": [[1.38, 11.6, 2.61], [11.17, 10.62, 7.42], [4.53, 11.03, 0.41], [10.12, 2.77, 10.84], [8.1, 1.69, 11.84], [10.62, 6.94, 2.88], [9.47, 1.83, 4.46], [2.56, 7.56, 0.82], [2.38, 4.37, 2.72], [9.58, 4.25, 4.94], [9.59, 8.56, 9.7], [9.31, 0.96, 6.77], [11.95, 4.24, 5.76], [12.01, 1.99, 4.62], [10.31, 4.47, 2.58], [1.48, 6.55, 12.37], [4.71, 6.79, 8.36], [1.86, 2.15, 11.33], [11.15, 12.47, 2.15], [5.16, 6.63, 4.61], [7.11, 8.99, 9.6], [0.87, 2.4, 0.0], [7.64, 12.66, 6.57]], "Ge": [[1.44, 8.21, 7.81], [6.06, 12.53, 11.22], [4.72, 5.21, 2.61], [0.4, 12.1, 8.98], [4.17, 3.14, 6.06], [3.45, 4.81, 9.37], [8.39, 6.84, 6.56], [5.51, 11.47, 3.73], [8.05, 5.49, 11.96]], "Se": [[0.09, 4.74, 13.35], [8.04, 13.45, 10.23], [6.03, 6.92, 10.39], [6.41, 3.61, 2.02], [12.96, 7.38, 2.7], [1.1, 11.55, 11.1], [4.7, 6.39, 0.52], [11.46, 11.73, 5.29], [4.08, 10.93, 5.5], [2.92, 2.46, 1.36], [0.66, 10.41, 7.26], [6.71, 8.56, 7.27], [4.94, 1.09, 5.31], [7.87, 11.72, 4.32], [8.79, 11.07, 7.88], [9.75, 6.19, 10.13], [9.97, 13.57, 0.37], [6.64, 10.76, 12.77], [4.54, 11.86, 9.56], [12.02, 1.45, 11.34], [10.47, 8.04, 6.11], [5.01, 0.63, 12.5], [5.97, 4.65, 5.78], [7.48, 7.2, 4.18], [13.1, 7.94, 12.26], [6.89, 3.53, 10.84], [10.17, 10.34, 1.75], [5.26, 13.26, 2.2], [11.6, 12.4, 9.1], [1.32, 0.14, 3.49], [2.08, 3.68, 5.01], [9.89, 3.97, 12.94], [3.9, 2.68, 8.37], [3.25, 4.05, 11.66], [13.24, 11.9, 0.9], [9.86, 9.61, 11.85], [1.12, 0.5, 7.86], [2.98, 9.39, 12.93], [11.47, 3.68, 8.01], [12.54, 3.27, 2.64], [1.2, 4.77, 8.37], [5.27, 9.55, 2.23], [13.46, 6.7, 8.88], [3.27, 8.48, 9.27], [1.74, 7.43, 5.62], [9.55, 7.31, 0.73], [7.69, 2.38, 7.68]]}}, "density": {"method": "The volume that VASP's r²SCAN+rVV10 gave after the learned potential's quench.", "known_error": "It was about 4% under the measured density in 32 chalcogenide glasses and films.", "g_per_cm3": 5.54}, "thermal_conductivity": {"method": "Calculated by the harmonic theory of Allen and Feldman, in r²SCAN+rVV10 without spin, by our plane-wave PAW DFT code. That relaxed the cell's atoms again at its volume, to 0.003 eV/Å, and found its force constants by perturbation theory, at 420 eV and Γ. They were interpolated to 4×4×4 wavevectors. The long-ranged forces of the Born charges are left out in this cell, where the filled and empty levels at that k-point, which may be a defect's, lie within 0.5 eV, and the levels there are smeared by 0.05 eV. A mode's diffusivity sums its couplings to the others by the heat flux, and we gave that sum's delta function a Gaussian's standard deviation of 0.37 meV, which is four spacings of the lower half of the modes. The modes have Bose–Einstein statistics, and the structure is frozen at every temperature. Anharmonicity, the long free paths of sound waves, any electrons' heat and a film's interfaces are left out.", "known_error": "It usually reads low, and it failed its check on changes. For about 35 chalcogenide glasses and films at room temperature, it gave a median of about 0.75 of the measured value, and 0.6 to 1.15 for eight in ten. Most bulk selenides read about 0.7, as did Ge₂Sb₂Te₅, the best-measured film, while one laboratory's films and two Te-rich glasses mostly read high. It followed the changes among bulk Ge–Ga–Se glasses, but among like tellurides it did worse than assuming none. Other temperatures are unchecked, and many such glasses soften or crystallise below 600 K.", "at_300_k_w_per_m_k": 0.196, "along_x_y_and_z_at_300_k_w_per_m_k": [0.206, 0.2, 0.181], "by_temperature_w_per_m_k": {"100 K": 0.178, "150 K": 0.188, "200 K": 0.193, "250 K": 0.195, "300 K": 0.196, "400 K": 0.197, "500 K": 0.198, "600 K": 0.198}}, "run_times": ["r²SCAN+rVV10 relaxation, perturbation theory and Allen–Feldman sums in our DFT code (100 atoms): 3,031 s on 16 vCPUs (AMD EPYC)."]}